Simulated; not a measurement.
{"formula": "Sc3Au9Zn2", "space_group": "Immm", "property": "orbital make-up of the electronic states", "method": {"name": "r²SCAN, with Löwdin's projections of the states", "program": "our DFT code", "known_error": "In our tests on 61 crystals, our DFT code and VASP agreed within 0.05 eV on a centre and 1 point on a share nine times in ten, but another choice of orbitals often changes a share by 10 to 60% of itself, and typically moves a centre by 0.1 eV, or by 0.3 for an early metal's d and 0.7 for a metal's p."}, "notes": ["Our DFT code projects the states on free atoms' orbitals, made orthogonal by Löwdin's method, and our own script averages over energy, so counts and shares are approximate.", "A shell's centre is the mean energy of the middle 80% of its filled states, over all its element's atoms, and its marks are the means around their 10% and 90% points. Its count includes its share of the bonds, so a formally empty shell has one too.", "In our tests against measurement (in arXiv:1505.05245 and arXiv:2007.11150), r²SCAN put the d states of Zn and Cd 1.6 to 3.2 eV too high.", "Energies are from the Fermi level, and states are counted down to −12 eV, or −17 for Sc 3d and Zn 3d. A shell may have gaps between its marks, so its centre is a mean and needn't be a level. Weight in a distant band can pull a mark far out, and the centre too.", "Densities of states are of both spins, and are converged to about 5%, except beside narrow peaks and in dips. Those at the Fermi level are averaged over about 0.1 eV, so beside a steep edge they take in its tail.", "The d shell of Sc is wide enough to take in part of the neighbours' states, so its weight in the filled states and at the Fermi level can be too high.", "These states are calculated without spin–orbit coupling, which would split Au 5d."], "caution": "Some of these results are doubtful; see the notes after them.", "values": {"filled_shells": {"Sc 3d": {"electrons_per_atom": 1.9, "centre_eV": -2.72, "lower_mark_eV": -6.2, "upper_mark_eV": -0.2}, "Au 5d": {"electrons_per_atom": 9.7, "centre_eV": -4.9, "lower_mark_eV": -6.4, "upper_mark_eV": -3.4}, "Zn 3d": {"electrons_per_atom": 10.0, "centre_eV": -7.63, "lower_mark_eV": -7.9, "upper_mark_eV": -6.4}}, "states_at_the_fermi_level_per_eV_per_atom": 0.46, "mean_states_per_eV_per_atom_in_ranges_from_the_fermi_level": {"−1.5 to 0 eV": 0.35, "−0.3 to 0 eV": 0.43, "0 to 0.3 eV": 0.45, "0 to 1.5 eV": 0.55}, "shares_at_the_fermi_level_percent": {"Sc 3d": 44, "Au 5d": 10, "the rest": 46}, "states_at_the_fermi_level_per_eV_per_atom_of_its_element": {"Sc 3d": 0.95, "Au 5d": 0.074, "Zn 3d": 0.007}}, "structure": {"cell": {"a": 3.531, "b": 11.543, "c": 12.599}, "sites": [["Sc", "2a", 0, 0, 0], ["Sc", "4i", 0, 0, 0.2864], ["Au", "2d", 0.5, 0, 0.5], ["Au", "8l", 0, 0.3151, 0.1589], ["Au", "8l", 0, 0.3768, 0.3732], ["Zn", "4h", 0, 0.1831, 0.5]], "relaxed_in": "r²SCAN", "starting_structure": "a guess, made by putting other elements into a known structure and scaling its cell"}, "ground_state": {"method": "r²SCAN", "program": "our DFT code", "energy_above_hull_meV_per_atom": 111, "magnetic_order": "none"}, "notes_on_the_results": {"notes": ["Within 1.5 eV of the Fermi level the density of states, per eV and atom and averaged over about 0.1 eV, is highest (0.73) at +1.30 eV. Within 1.5 eV of the Fermi level it is lowest (0.28) at −1.45 eV.", "The rest of the states lies in shells that aren't named, such as most elements' outer s, or in no orbital, as between the atoms. At the Fermi level it is so large that the named shells are a poor description. Most metals' empty p shells aren't projected on, so their neighbours' counts and shares take in part of that weight.", "The remaining notes are on the crystal's structure and ground state.", "The crystal's relaxation moved far from the starting structure."]}, "run_times": {"this_property": ["Our DFT code, r²SCAN single point with density of states (14 atoms, 11×11×11 k-mesh, 19×19×19 k-mesh for the density of states): 3.5 min on 16 vCPUs (Intel Xeon)."]}}